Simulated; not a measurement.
{"formula": "GaCrSnO6", "space_group": "P4_2nm", "property": "magnetic moments under pressure", "method": {"name": "r²SCAN+U (U = 1 eV on Cr), from cells of slightly less and more volume with the shape and atoms relaxed, at 0 K", "program": "dft", "known_error": "In our tests of r²SCAN on three strongly magnetic metals, the net moment's fall with pressure was within 12% of the measured one in two of them, but three times too small in YFe₂, and in 29 crystals whose d ln m/d ln V was 1 or more, another meta-GGA found no magnetic order in half, and typically differed by a factor of two in the rest."}, "notes": ["The values leave out spin–orbit coupling.", "The remaining notes are on the crystal's structure and ground state.", "r²SCAN+U can choose the wrong magnetic order, or give one to a crystal that really has none."], "caution": "Some of these results are doubtful; see the notes after them.", "structure": {"cell": {"a": 4.545, "c": 9.075}, "sites": [["Ga", "2a", 0, 0, 0], ["Cr", "2a", 0, 0, 0.3328], ["Sn", "2a", 0, 0, 0.6663], ["O", "4c", 0.1851, 0.1851, 0.1726], ["O", "4c", 0.1962, 0.1962, 0.4874], ["O", "4c", 0.2119, 0.2119, 0.8376]], "relaxed_in": "r²SCAN+U (U = 1 eV on Cr)", "starting_structure": "a calculated one from the Alexandria database"}, "values": {"log_moment_slope_with_log_volume": 2.68, "hydrostatic_bulk_modulus_GPa": 218}, "ground_state": {"method": "r²SCAN+U", "program": "dft", "energy_above_hull_meV_per_atom": 123, "magnetic_order": "ferromagnetic", "kind_of_order_is_decided_in_this_method": false}, "notes_on_the_results": {"notes": ["With 2% less and more volume (steps of 0.02 in ln V), and the shape and atoms relaxed, in the same magnetic order, the pressure changes by +4.60 and −4.12 GPa, which is a bulk modulus of 218 GPa. Each 1% of volume changes a by 0.40% and c by 0.21%.", "The integral of the spin density's size, which is 0.21 μB per atom, changes by −4.71% when squeezed and by +6.02% when stretched, so d ln m/d ln V is 2.68. The net moment doesn't change.", "Its elastic constants give a hydrostatic bulk modulus of 204 GPa instead, so the modulus and any slopes are rough.", "The remaining notes are on the crystal's structure and ground state.", "The magnetic order is undecided, since the lowest states are too close to rank with confidence.", "The crystal comes out as a metal with its U, which suits insulators: a U favours moments, and an order of charges or orbitals that would open a gap can be missed."]}, "run_times": {"this_property": ["r²SCAN+U relaxation in a fixed cell, 5 runs (18 atoms, 486 k-points, spin-polarised): from 35 s (2 steps) to 76 s (5 steps) on 16 vCPUs (AMD EPYC), summing to 4.4 min."]}}